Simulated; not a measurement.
{"formula": "ScZrSe", "space_group": "Cmcm", "property": "relaxed structure and formation energy", "method": {"name": "r²SCAN", "program": "dft", "known_error": "On compounds other than oxides and halides in our tests, it missed measured formation enthalpies by 0.06 eV per atom and volumes by 1.6% on average. Its competing phases and elements may have used any of our builds. Put on one zero, their energies agreed within 0.13 meV per atom in nine of ten, but about one magnetic run in fifty ended in another state."}, "notes": ["A learned potential took the relaxation's first steps, and DFT finished it. No distortion of lower symmetry was looked for, except any that an order of spins or orbitals brings, so the crystal may be unstable against one.", "The hull is built from a list of measured and predicted phases of these elements, in the same method. Most of those were relaxed by a learned potential and then loosely by DFT, which in a few left the potential's cell as it was.", "In our tests the cohesive energies of 22 transition metals missed by 0.4 eV per atom on average, and a compound carries its elements' errors in proportion.", "The states at the Fermi level are averaged over about 0.1 eV.", "Our list of phases has no other structure of this formula, so none was compared."], "values": {"formation_energy_eV_per_atom": -1.143, "energy_above_hull_meV_per_atom": 80, "cohesive_energy_eV_per_atom": 5.23, "band_gap_eV": 0.0, "states_at_fermi_level_per_eV_per_atom": 0.33, "unenhanced_sommerfeld_coefficient_mJ_per_K2_per_mol_of_atoms": 0.78, "density_g_per_cm3": 5.45, "volume_Å3_per_atom": 21.87, "magnetic_order": "none", "dimensions_of_bonding": 3, "is_polar": false, "nearest_neighbours_Å": {"Sc–Se": 2.72, "Zr–Se": 2.74}, "neighbours": {"Sc": "4 Se (2 at 2.72 and 2 at 2.77 Å), 6 Zr (2 at 3.25 and 4 at 3.57 Å) and 2 Sc at 3.54 Å", "Zr": "2 Se at 2.74 Å, 4 Zr (2 at 2.91 and 2 at 3.54 Å) and 6 Sc (2 at 3.25 and 4 at 3.57 Å)", "Se": "4 Sc (2 at 2.72 and 2 at 2.77 Å) and 2 Zr at 2.74 Å [SeSc₄Zr₂ octahedron, angles 79 to 100°]"}, "lowest_mixture_of_other_formulas": [{"formula": "ScSe", "space_group": "P6_3/mmc", "share_of_atoms": 0.667, "formation_energy_eV_per_atom": -1.836, "structure_is_by_analogy": true}, {"formula": "Zr", "share_of_atoms": 0.333}], "energy_above_that_mixture_meV_per_atom": 80}, "structure": {"cell": {"a": 3.54, "b": 13.897, "c": 5.335}, "sites": [["Sc", "4c", 0, 0.1547, 0.25], ["Zr", "4c", 0, 0.4585, 0.25], ["Se", "4c", 0, 0.8079, 0.25]], "relaxed_in": "r²SCAN", "before_relaxation": {"source": "a calculated one from the Alexandria database", "space_group": "Cmcm", "cell": {"a": 3.525, "b": 13.972, "c": 5.331}, "sites": [["Sc", "4c", 0, 0.1545, 0.25], ["Zr", "4c", 0, 0.4589, 0.25], ["Se", "4c", 0, 0.8081, 0.25]]}}, "notes_on_the_results": {"notes": ["Through its 4 Se, Sc shares edges with 4 Sc, and corners with 4 Sc (Sc–Se–Sc 79 to 158°). That count leaves out Zr.", "The formation energy is relative to hcp Sc (ferromagnetic in r²SCAN, unlike the real metal; the moments lower that metal by about 40 meV per Sc atom), ω-Zr (lower in r²SCAN than its usual form) and trigonal Se.", "The ScSe in the mixture lies 33 meV per atom below a measured form, which is in space group Fm-3m (COD 1537916).", "No lower state came from starting with parallel spins."]}, "run_times": {"relaxation_and_ground_state": ["The learned potential PET-MAD, first guess at the structure, which DFT may not use (6 atoms): 13 s on 4 vCPUs (AMD EPYC).", "r²SCAN single point, 5 runs (6 atoms): from 8 s (80 k-points, spin-polarised) to 29 s (756 k-points) on 4 vCPUs (Intel Xeon), summing to 76 s.", "r²SCAN relaxation (6 atoms, 360 k-points, 8 steps): 15 s on 16 vCPUs (Intel Xeon).", "r²SCAN single point with band energies (6 atoms, 360 k-points, bands at 268 k-points): 11 s on 16 vCPUs (Intel Xeon).", "Together these used 13 vCPU-minutes."]}}